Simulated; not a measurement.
{"formula": "InAlP2", "space_group": "P-4m2", "property": "a dopant's or impurity's charge states, levels and formation energy", "of": {"defect": "B on In's site"}, "series": ["Guests on In's site in InAlP2 (P-4m2)", "B on In's site in different crystals"], "results": {"r²SCAN": {"method": {"name": "r²SCAN supercell at one k-point, searched from several starting structures in PBEsol, corrected for its size, and set against HSE06's band edges, with the energies of the states that are stable or nearly so from a larger supercell of 96 atoms", "program": "VASP 6.6.1 for the supercells and the alignment of the band edges, and our DFT code for the host's permittivities, gap in HSE06 and competing phases, with our own scripts for the search, the relaxations and the size correction", "known_error": "As it's run here, against 16 measured levels of s and p elements on a site (12 in Si or Ge), this method was 0.09 eV off on average, or 7% of the gap (34% at worst), where guessing mid-gap is 31% off. That passed our mark. It gave no value for 2 more. The tests of the method as it's run here weren't blind: the calculation, and our rules for which values count, were refined after results on those cases had been seen, though nothing was fitted to them. Formation energies were checked only for 8 interstitial 3d metals in Si, and were 0.43 eV (16%) from measured ones on average, and mostly too low.", "formation_energies": "They are VASP's, all lowered by 0.01 eV, which is our DFT code's difference from it on single points at a charge of 0, each with its own elements. That is because VASP's PAW files here are lighter."}, "values": {"host_band_gap_in_HSE06_eV": 2.27, "stable_charges": [0], "transition_levels": [], "formation_energy_with_fermi_level_at_valence_band_top_eV": {"+2": 2.21, "0": 1.73}, "formation_energy_with_fermi_level_in_mid_gap_eV": 1.73, "growth_for_these_energies": {"favours_the_defect": "most", "chemical_potentials_from_elements_at_0_K_eV": {"B": -0.26, "In": -0.05}, "in_equilibrium_with": ["the phases into which the crystal would decompose, in its place", "solid InP from the Materials Project", "solid BP from the Materials Project"]}}, "bader_charges": {"method": "Bader's partition of r²SCAN's density in our DFT code, on VASP's structures and spins, in units of e. They are usually much smaller than formal charges.", "by_the_cell's_charge": {"0": {"guest": 0.55, "atom_that_it_replaces": 0.97, "nearest_neighbours": [{"element": "P", "count": 4, "mean_charge": -1.41, "in_the_perfect_crystal": -1.59}]}}}, "second_code": {"method": "Our DFT code repeated the stable states in r²SCAN as single points on VASP's structures and spins, with its own PAW files and its own energies of the elements. It then searched each for a lower electronic state, with the spin free and the atoms held. The structures, the band edges, any change in a larger supercell and any hydrogen-like estimate are taken from the first calculation, so those aren't checked.", "formation_energy_from_the_elements_in_mid_gap": {"VASP_eV": 1.53, "dft_eV": 1.52, "difference_as_percent": -0.5}, "search_by_charge": {"0": "It found no state more than 0.05 eV lower."}}}, "HSE06": {"method": {"name": "HSE06 supercell at one k-point, with the atoms relaxed from where r²SCAN left them after a search in PBEsol, and corrected for its size, with r²SCAN's changes of energy in a larger supercell of 96 atoms", "program": "Our DFT code, after the semilocal runs in VASP 6.6.1, with our own scripts for the search, the relaxations and the size correction", "known_error": "As it's run here, against 18 measured levels of s and p elements on a site (13 in Si or Ge), this method was 0.08 eV off on average, or 9% of the gap (36% at worst), and mostly too high, where guessing mid-gap is 32% off. That passed our mark. The tests of the method as it's run here weren't blind: the calculation, and our rules for which values count, were refined after results on those cases had been seen, though nothing was fitted to them."}, "values": {"host_band_gap_eV": 2.27, "stable_charges": [0], "transition_levels": []}}, "DD-RSH-CAM": {"method": {"name": "DD-RSH-CAM supercell at one k-point, with the atoms relaxed from where r²SCAN left them after a search in PBEsol, and corrected for its size, with r²SCAN's changes of energy in a larger supercell of 96 atoms", "program": "Our DFT code, after the semilocal runs in VASP 6.6.1, with our own scripts for the search, the relaxations and the size correction", "known_error": "As it's run here, against 16 measured levels of s and p elements on a site (13 in Si or Ge), this method was 0.10 eV off on average, or 10% of the gap (42% at worst), and mostly too high, where guessing mid-gap is 31% off. That passed our mark. It gave no value for 2 more. The tests of the method as it's run here weren't blind: the calculation, and our rules for which values count, were refined after results on those cases had been seen, though nothing was fitted to them."}, "values": {"host_band_gap_eV": 2.38, "stable_charges": [0], "transition_levels": []}}}, "agreement": "The functionals r²SCAN, HSE06 and DD-RSH-CAM agree that this defect stays neutral, with no donor or acceptor level. These results aren't independent: the hybrids start from r²SCAN's structures and spins, or from each other's, and try no other charge, and r²SCAN takes HSE06's band edges.", "formation_energy_from_the_elements_in_mid_gap": {"about": "The guest comes from its element at 0 K, and any atom that it replaces returns to its own, so no compound limits their chemical potentials. The Fermi level is in the middle of HSE06's gap, and each method has its own lowest charge there. The elements have r²SCAN's structures and magnetic orders in each method, but for weak moments and moves worth under 0.05 eV, and any change that r²SCAN found in a larger supercell is added in each. Unless it's noted otherwise, the r²SCAN and rev-vdW-DF2 values are VASP's, shifted by our DFT code's difference from it on single points in r²SCAN. The HSE06 value comes from the same code and supercells as its levels, with no dispersion forces. The rev-vdW-DF2 value comes from single points in VASP on r²SCAN's structures and spins, at each charge within 0.5 eV of the lowest in r²SCAN. HSE06's and rev-vdW-DF2's formation energies haven't been checked against measurements.", "r²SCAN": {"program": "VASP, shifted towards our DFT code", "charge": 0, "energy_eV": 1.52}, "HSE06": {"program": "our DFT code", "charge": 0, "energy_eV": 1.49, "by_charge_with_fermi_level_at_valence_band_top_eV": {"0": 1.49}}, "rev-vdW-DF2": {"program": "VASP, shifted towards our DFT code", "charge": 0, "energy_eV": 0.96}, "agreement": {"on_the_sign": "they agree", "spread_eV": 0.56, "spread_as_percent_of_the_mean_size": 42}}, "explaining_quantities": {"about": "These are for the first supercell, and the charges that came out stable, except those whose energy is only an estimate. Each functional relaxes from the last one's structure, and stops once it's predicted to gain under 8 meV more (16 in r²SCAN, after its first step), so distances may be a few hundredths of an Å off its own minimum, or still the last one's. One k-point can split bonds that should be equal, by as much as 6% for a soft centre in a narrow gap, and so a splitting of that size doesn't show a real distortion. A guest's move off its site may be false too. Orbitals are Kohn–Sham ones at the supercell's one k-point, which misses the band edges, and count from that functional's own valence-band top with no correction for the cell's charge, so they aren't transition levels. The nearest atoms needn't all be bonded.", "host_band_edges_on_r²SCAN's_structure_with_the_mean_potentials_aligned": {"r²SCAN": {"valence_band_top_eV": 0.0, "conduction_band_bottom_eV": 1.92}, "HSE06": {"valence_band_top_eV": -0.27, "conduction_band_bottom_eV": 2.0}}, "host_static_permittivity_in_r²SCAN_principal_values": [10.9, 10.9, 11.0], "r²SCAN": {"moments_and_shares": "within VASP's atomic spheres", "nearest_atoms_of_the_replaced_atom_Å": {"P": [2.54, 2.54, 2.54, 2.54]}, "by_charge": {"0": {"nearest_atoms_Å": {"P": [2.08, 2.08, 2.09, 2.09]}, "guest_off_its_site_Å": 0.01, "largest_move_of_a_host_atom_Å": 0.46, "the_cell's_moment_μB": 0, "highest_filled_orbital": {"eV": -0.33, "percent_on_the_guest": 0}, "lowest_empty_orbital": {"eV": 2.06, "percent_on_the_guest": 7}}}}, "HSE06": {"moments_and_shares": "Hirshfeld's and Voronoi's, in our DFT code", "nearest_atoms_of_the_replaced_atom_Å": {"P": [2.54, 2.54, 2.54, 2.54]}, "by_charge": {"0": {"nearest_atoms_Å": {"P": [2.09, 2.09, 2.09, 2.09]}, "guest_off_its_site_Å": 0.01, "largest_move_of_a_host_atom_Å": 0.46, "the_cell's_moment_μB": 0, "highest_filled_orbital": {"eV": -0.36, "percent_on_the_guest": 0}, "lowest_empty_orbital": {"eV": 2.46, "percent_on_the_guest": 4}}}}, "DD-RSH-CAM": {"moments_and_shares": "Hirshfeld's and Voronoi's, in our DFT code", "nearest_atoms_of_the_replaced_atom_Å": {"P": [2.54, 2.54, 2.54, 2.54]}, "by_charge": {"0": {"nearest_atoms_Å": {"P": [2.09, 2.09, 2.09, 2.09]}, "guest_off_its_site_Å": 0.01, "largest_move_of_a_host_atom_Å": 0.46, "the_cell's_moment_μB": 0, "highest_filled_orbital": {"eV": -0.34, "percent_on_the_guest": 0}, "lowest_empty_orbital": {"eV": 2.58, "percent_on_the_guest": 4}}}}}, "structure": {"host": {"relaxed_in": "r²SCAN", "relaxed_by": "our DFT code", "cell": {"a": 4.016, "c": 5.694}, "sites": [["In", "1a", 0, 0, 0], ["Al", "1c", 0.5, 0.5, 0.5], ["P", "2g", 0, 0.5, 0.2724]], "starting_structure": "a calculated one, made by putting other elements into a structure from the Materials Project or the Crystallography Open Database and relaxing it with the learned potential PET-OMat"}, "defect_in_r²SCAN": {"supercell_vectors_Å": [[-4.016, -8.033, -5.694], [4.016, -8.033, 5.694], [-8.033, 4.016, 5.694]], "the_16_nearest_atoms_from_the_guest_by_charge_Å": {"0": [["P", -0.01, -1.67, 1.25], ["P", 1.65, 0.0, -1.27], ["P", -1.66, 0.01, -1.26], ["P", -0.02, 1.67, 1.25], ["Al", 1.96, 1.92, 2.74], ["Al", -1.96, -1.94, 2.73], ["Al", 1.93, -1.96, -2.75], ["Al", 1.95, 1.97, -2.73], ["Al", 1.97, -1.93, 2.74], ["Al", -1.92, 1.99, -2.74], ["Al", -1.93, -1.97, -2.75], ["Al", -1.98, 1.94, 2.75], ["In", -3.91, 0.03, 0.04], ["In", 3.93, -0.03, -0.04], ["In", -0.01, -3.96, -0.01], ["In", 0.02, 3.96, 0.0]]}}}, "notes": {"on all the methods": ["Charges from +2 to −2 were calculated, in a supercell of 48 atoms whose images lie 10.6 Å apart. There, at one mean-value k-point, away from Γ, VASP relaxed 33 defect structures with PBEsol, and then, with r²SCAN, the best at each charge that the defect held. A relaxation stops, often at its first step in the second functional, once it is predicted to gain under 4 meV more in the first or 8 meV in the second (16 after its first step), and that gain is counted. One that runs out of steps may have up to 50 meV left. The size correction (after Kumagai and Oba) uses a static permittivity of 10.9 to 11.0 by axis. Of the structures in PBEsol, 16 began from random distortions, at charges of +2 and 0, and eleven of these came to no usable end. Where PBEsol left other forms near the best there, the lowest few were relaxed in r²SCAN too. That stage found no clearly lower state that is counted.", "At a charge of 0, it has 4 P at 2.09 Å, where In had 4 P at 2.54 Å.", "An electron that might trap itself beside it wasn't sought.", "Only the nearest neighbours are listed, so longer bonds may be left out.", "Every value leaves out spin–orbit coupling, which in r²SCAN narrows the host's gap by 0.05 eV (3%).", "The host was relaxed with its symmetry kept. On a coarser k-mesh that both codes took, VASP's gap with the supercell's PAW files differs from our DFT code's in HSE06 by +0.003 eV (+0.1%), and in DD-RSH-CAM by +0.011 eV (+0.5%).", "DD-RSH-CAM's share of exact exchange comes from the electronic permittivity in r²SCAN, and wasn't made self-consistent. Fitted to the screening in the random-phase approximation on r²SCAN's bands, its inverse range is 1.22 Å⁻¹.", "The search can still miss a lower structure. In 91 settled defects of a random sample, twelve further random starting structures at each charge that they held lowered the least energy at some Fermi level by over 0.1 eV in 11, in r²SCAN's first supercell. The median of those falls was 0.4 eV (17% of the gap), and the largest 1.9 eV. Counting unstable charges too, 27 of 424 states fell by over 0.1 eV. This record's values include no such further random structures.", "To scale any error here, 0.1 eV is 4.4% of this crystal's gap in HSE06. The tests and other runs of ours that the methods' notes cite mostly used earlier builds of the programs."], "on r²SCAN": ["Aligned by the mean electrostatic potential, HSE06's valence-band top lies 0.27 eV below r²SCAN's, and its conduction-band bottom 0.08 eV above r²SCAN's, whose gap is 1.92 eV with the supercell's settings. Unless it is said below, a deep level stays put while those edges move, so its depth changes by that edge's shift.", "With r²SCAN, VASP also relaxed the states that are stable or nearly so in a larger supercell, of 96 atoms whose images lie 13.9 Å apart, and corrected them likewise. That changed their energies by −0.07 eV at 0. The results include those changes, while the structures are the first cell's. Any other charge takes the change of the nearest one that was repeated. Counting from the valence-band top, the first cell alone gave no level in the gap.", "The defect is neutral at every Fermi level, with no level in the gap. No positive state was found to be stable in the gap (though the crossing (+2/0) lies only 0.24 eV inside the valence band).", "At a charge of +2 it or the atoms near it can rearrange, but the best such structure that was found misses being stable by 0.48 eV where it comes nearest: it has 4 P at 2.01 to 2.05 Å, where In had 4 P at 2.54 Å, and 2 P atoms have moved 0.9 Å towards the defect's site, and two P have formed a bond of 2.24 Å.", "These energies put the crystal 14 meV per atom above its competing phases of other formulas, which is within the functional's error, so it is taken as level with them, which narrows the chemical potentials' range or fixes them.", "The chemical potentials rest on energies at 0 K in r²SCAN, by our DFT code, of the elements, the host and any competing phases, each relaxed within its symmetry and searched for lower magnetic states in small cells. Those phases were picked from lists of known and predicted crystals by earlier calculations and learned potentials' estimates, so one may have been missed. Unmeasured cells that seem to be only the host with a little of the guest weren't counted.", "The formation energy depends only on the difference between the two chemical potentials, and other pairs may give the same."], "on HSE06": ["Our DFT code then relaxed the perfect cell and two of the defect's structures in HSE06, on the same lattice. The perfect cell's atoms hardly moved. The valence-band top and the gap of 2.27 eV are HSE06's by our DFT code for the crystal's own cell, whose atoms were relaxed likewise, but on a k-mesh and with its symmetry kept. That hardly changed the gap.", "At each structure's end our DFT code searched for a lower electronic state, with the net spin free. The atoms were held in that search, so it can miss a state that is lower only once they have moved. For the states that count it found none more than 0.03 eV lower.", "With r²SCAN, VASP also relaxed the states that are stable or nearly so in a larger supercell, of 96 atoms whose images lie 13.9 Å apart, and corrected them likewise. That changed their energies by −0.07 eV at 0. HSE06 wasn't run in that cell, and its energies at those charges are given the same changes. Any other charge takes the change of the nearest one that was repeated.", "The defect is neutral at every Fermi level, with no level found in the gap. No positive state was found to be stable in the gap (though the crossing (+2/0) lies only 0.22 eV inside the valence band). No negative state was found to be stable in the gap.", "Counting from the valence-band top, the study from r²SCAN's energies, in the same gap, has no level in the gap.", "At a charge of +2 it can rearrange, but the best such structure that was found misses being stable by 0.43 eV where it comes nearest: it has 4 P at 2.01 to 2.05 Å, where In had 4 P at 2.54 Å, and 2 P atoms have moved 0.9 Å towards the defect's site, and two P have formed a bond of 2.23 Å.", "The defect's own relaxation in HSE06 gained 0.01 eV at +2 and 0.01 eV at 0."], "on DD-RSH-CAM": ["Our DFT code then relaxed the perfect cell and two of the defect's structures in DD-RSH-CAM, on the same lattice. The perfect cell's atoms moved by up to 0.01 Å, which gained 0.00 eV, and the defect's structures were given the same moves beforehand. The valence-band top and the gap of 2.38 eV are DD-RSH-CAM's by our DFT code for the crystal's own cell, whose atoms were relaxed likewise, but on a k-mesh and with its symmetry kept. That hardly changed the gap. DD-RSH-CAM's share of exact exchange falls from 100% at short range to 12% at long range, which is the inverse of the crystal's electronic permittivity, and is half way between at 0.4 Å.", "At each structure's end our DFT code searched for a lower electronic state, with the net spin free. The atoms were held in that search, so it can miss a state that is lower only once they have moved. For the states that count it found none more than 0.03 eV lower.", "With r²SCAN, VASP also relaxed the states that are stable or nearly so in a larger supercell, of 96 atoms whose images lie 13.9 Å apart, and corrected them likewise. That changed their energies by −0.07 eV at 0. DD-RSH-CAM wasn't run in that cell, and its energies at those charges are given the same changes. Any other charge takes the change of the nearest one that was repeated.", "The defect is neutral at every Fermi level, with no level found in the gap. No positive state was found to be stable in the gap (though the crossing (+2/0) lies only 0.15 eV inside the valence band). No negative state was found to be stable in the gap.", "Counting from the valence-band top, the study from r²SCAN's energies, in HSE06's gap of 2.3 eV, has no level in the gap.", "At a charge of +2 it can rearrange, but the best such structure that was found misses being stable by 0.31 eV where it comes nearest: it has 4 P at 2.01 to 2.05 Å, where In had 4 P at 2.54 Å, and 2 P atoms have moved 0.9 Å towards the defect's site, and two P have formed a bond of 2.23 Å.", "The defect's own relaxation in DD-RSH-CAM gained 0.01 eV at +2 and 0.00 eV at 0."]}, "run_times": ["HSE06 single point, with a search for lower states, in our DFT code (48 atoms): 66 s on 8 vCPUs (AMD EPYC).", "HSE06 relaxation, with a search for lower states, in our DFT code, 3 runs (48 atoms): 31 to 292 s each on 8 vCPUs (AMD EPYC, Intel Xeon).", "HSE06 band edges of the host in our DFT code (4 atoms): 3 s on 16 vCPUs (AMD EPYC).", "HSE06 relaxation of the host's own cell in our DFT code (4 atoms): 10 s on 8 vCPUs (Intel Xeon).", "HSE06 band edges of the host in our DFT code (4 atoms): 5 s on 8 vCPUs (AMD EPYC).", "DD-RSH-CAM single point, with a search for lower states, in our DFT code (48 atoms): 85 s on 8 vCPUs (AMD EPYC).", "DD-RSH-CAM relaxation, with a search for lower states, in our DFT code, 3 runs (48 atoms): 56 to 146 s each on 8 vCPUs (AMD EPYC, Intel Xeon).", "DD-RSH-CAM band edges of the host in our DFT code (4 atoms): 5 s on 16 vCPUs (AMD EPYC).", "DD-RSH-CAM relaxation of the host's own cell in our DFT code (4 atoms): 28 s on 8 vCPUs (Intel Xeon).", "DD-RSH-CAM band edges of the host in our DFT code (4 atoms): 12 s on 8 vCPUs (Intel Xeon).", "HSE06 single point of a reference in our DFT code, 2 runs (1 to 12 atoms): 15 to 18 s each on 8 vCPUs (AMD EPYC).", "r²SCAN single point, with a search for lower states, in our DFT code, 2 runs (48 atoms): 28 to 45 s each on 8 vCPUs (Intel Xeon).", "r²SCAN single point of a reference in our DFT code, 2 runs (1 to 12 atoms): 4 to 5 s each on 8 vCPUs (AMD EPYC)."]}